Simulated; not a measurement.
{"formula": "Hf2Pd9In", "space_group": "P4/mmm", "property": "orbital make-up of the electronic states", "method": {"name": "r²SCAN, with Löwdin's projections of the states", "program": "our DFT code", "known_error": "In our tests on 61 crystals, our DFT code and VASP agreed within 0.05 eV on a centre and 1 point on a share nine times in ten, but another choice of orbitals often changes a share by 10 to 60% of itself, and typically moves a centre by 0.1 eV, or by 0.3 for an early metal's d and 0.7 for a metal's p."}, "notes": ["Our DFT code projects the states on free atoms' orbitals, made orthogonal by Löwdin's method, and our own script averages over energy, so counts and shares are approximate.", "A shell's centre is the mean energy of the middle 80% of its filled states, over all its element's atoms, and its marks are the means around their 10% and 90% points. Its count includes its share of the bonds, so a formally empty shell has one too.", "Energies are from the Fermi level, and states are counted down to −12 eV, or −17 for Hf 5d, In 5s and In 5p. A shell may have gaps between its marks, so its centre is a mean and needn't be a level. Weight in a distant band can pull a mark far out, and the centre too.", "Densities of states are of both spins, and are converged to about 5%, except beside narrow peaks and in dips. Those at the Fermi level are averaged over about 0.1 eV, so beside a steep edge they take in its tail.", "The rest of the states lies in shells that aren't named, such as most elements' outer s, or in no orbital, as between the atoms. Most metals' empty p shells aren't projected on, so their neighbours' counts and shares take in part of that weight.", "These states are calculated without spin–orbit coupling, which would split Hf 5d and In 5p."], "structure": {"cell": {"a": 3.987, "c": 11.967}, "sites": [["Hf", "2g", 0, 0, 0.3306], ["Pd", "1c", 0.5, 0.5, 0], ["Pd", "2e", 0, 0.5, 0.5], ["Pd", "2h", 0.5, 0.5, 0.335], ["Pd", "4i", 0, 0.5, 0.1711], ["In", "1a", 0, 0, 0]], "relaxed_in": "r²SCAN", "starting_structure": "a calculated one from the Alexandria database"}, "values": {"filled_shells": {"Hf 5d": {"electrons_per_atom": 2.7, "centre_eV": -3.19, "lower_mark_eV": -5.2, "upper_mark_eV": -0.8}, "Pd 4d": {"electrons_per_atom": 9.3, "centre_eV": -2.96, "lower_mark_eV": -4.8, "upper_mark_eV": -1.1}, "In 5s": {"electrons_per_atom": 1.2, "centre_eV": -5.61, "lower_mark_eV": -7.9, "upper_mark_eV": -0.8}, "In 5p": {"electrons_per_atom": 1.9, "centre_eV": -3.73, "lower_mark_eV": -5.8, "upper_mark_eV": -1.1}}, "states_at_the_fermi_level_per_eV_per_atom": 0.2, "mean_states_per_eV_per_atom_in_ranges_from_the_fermi_level": {"−1.5 to 0 eV": 0.88, "−0.3 to 0 eV": 0.34, "0 to 0.3 eV": 0.14, "0 to 1.5 eV": 0.21}, "shares_at_the_fermi_level_percent": {"Pd 4d": 28, "Hf 5d": 26, "In 5p": 7, "In 5s": 3, "the rest": 36}, "states_at_the_fermi_level_per_eV_per_atom_of_its_element": {"Hf 5d": 0.31, "Pd 4d": 0.075, "In 5s": 0.082, "In 5p": 0.17}}, "ground_state": {"method": "r²SCAN", "program": "our DFT code", "energy_above_hull_meV_per_atom": 0, "magnetic_order": "none"}, "notes_on_the_results": {"notes": ["Within 1.5 eV of the Fermi level the density of states, per eV and atom and averaged over about 0.1 eV, is highest (1.34) at the lower end of that range. Within 1.5 eV of the Fermi level it is lowest (0.076) at +0.40 eV."]}, "run_times": {"this_property": ["Our DFT code, r²SCAN single point with density of states (12 atoms, 243 k-points, 1,734-point k-mesh for the density of states): 27 s on 16 vCPUs (AMD EPYC)."]}}